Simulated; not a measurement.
{"formula": "Bi2TeSI2", "space_group": "Pm", "property": "refractive index and optical absorption", "method": {"name": "r²SCAN+rVV10 by independent particles, moved to HSE06's gap, without excitons, local fields, phonons or spin–orbit coupling", "program": "dft", "known_error": "In our test on PbTe, whose gap spin–orbit coupling nearly closes, this method falsely made it a solar cell of 28% efficiency."}, "notes": ["Local fields would lower the index and the absorption most for light polarised perpendicular to its layers. In our tests on four layered semiconductors, that index less the one within the layers was 0.2 to 0.6 too high, so a large birefringence may be half the real one, and a small one many times too small or of the wrong sign. If p, d or f levels of Bi, Te and I form a band edge, spin–orbit coupling mixes them, which can shrink the spread between polarisations.", "The onsets share the error of HSE06's gap. In our tests on 56 compounds of Tl, Pb or Bi, HSE06 without spin–orbit coupling missed the measured gap by 0.5 eV on average, and was usually too wide.", "Coordinates of k are in the reciprocal axes of the conventional cell.", "The remaining notes are on the crystal's structure and ground state.", "Without spin–orbit coupling, the gap in r²SCAN+rVV10 of a compound of Pb, Bi or Po can be far wider than the real one, as it is in PbTe and Bi₂Te₃.", "With spin–orbit coupling a gap in r²SCAN+rVV10 is usually too narrow, so it needn't be nearer the real one than the gap without."], "caution": "Some of these results are doubtful; see the notes after them.", "values": {"refractive_index_at_long_wavelengths": 3.06, "electronic_permittivity": 9.34, "refractive_index_at_589_nm": 3.69, "refractive_index_at_589_nm_by_polarisation": {"nearly perpendicular to the ab plane": 3.44, "at 5° from a": 3.79, "along b": 3.84}, "birefringence_at_long_wavelengths": 0.215, "birefringence_at_589_nm": 0.401, "abbe_number": null, "onset_of_direct_absorption_at_1_per_μm_eV": 2.2, "onset_above_band_gap_eV": 0.31, "onset_of_direct_absorption_at_10_per_μm_eV": 2.58, "direct_absorption_at_589_nm_per_μm": 0, "efficiency_of_an_ideal_solar_cell_0.5_μm_thick_by_direct_absorption_percent": 15.8}, "structure": {"cell": {"a": 7.563, "b": 4.252, "c": 6.853, "beta": 90.43}, "sites": [["Bi", "1a", 0, 0, 0], ["Bi", "1b", 0.4404, 0.5, 0.0349], ["Te", "1a", 0.2915, 0, 0.3008], ["S", "1b", 0.1492, 0.5, 0.8062], ["I", "1a", 0.628, 0, 0.7397], ["I", "1b", 0.8126, 0.5, 0.2885]], "relaxed_in": "r²SCAN+rVV10", "starting_structure": "a calculated one from the Open Quantum Materials Database"}, "ground_state": {"method": "r²SCAN+rVV10", "program": "dft", "energy_above_hull_meV_per_atom": 30, "magnetic_order": "none"}, "notes_on_the_results": {"notes": ["Spin–orbit coupling takes much of HSE06's gap, so this spectrum, which lacks it, may be far from the real one.", "Every transition is moved up by 0.32 eV, which makes the least direct gap 2.14 eV, as in HSE06. The band gap in HSE06 is 1.89 eV, and without phonons nothing is absorbed between the two.", "The transition across r²SCAN+rVV10's least direct gap, at the zone-boundary point k = (0, 0, 0.5), is allowed: its Kane energy 2|p|²/m is 1.17 eV, as a mean over polarisations.", "Some polarisation reaches 1 per μm at 2.15 eV, and at 2.31 eV all of them do, a spread of 0.16 eV. The first polarisation lies at 42° from a and the last along b, 90° apart.", "Up to 9 eV, the mean ε₂, smoothed by 0.1 eV, has peaks of 19 at 4.0 eV and 5.0 at 8.5 eV.", "The mean index rises by 0.6714 from 656 to 486 nm, for an Abbe number of 4.0, which doesn't count, since the crystal absorbs at or near those wavelengths.", "Sunlight (AM1.5G) offers 17.3 mA/cm² above the band gap of 1.89 eV, of which a film 500 nm thick on a mirror, with no reflection at its front, absorbs 10.9 by direct transitions. With only the radiative loss of a perfect absorber with that gap, a film's efficiency would be 15.8%.", "Spin–orbit coupling, which is left out, narrows the least direct gap by 1.11 eV, and may move the onsets by as much. The absorption at 589 nm could then be much stronger. A solar cell's efficiency could be far from this one."]}, "run_times": {"this_property": ["HSE06 single point with band energies (6 atoms, 48 k-points, bands at 7 k-points): 15 s on 16 vCPUs (AMD EPYC).", "r²SCAN+rVV10 single point with independent-particle optics (6 atoms, 80 k-points, 20-point k-mesh for the optics, 81 bands, k·p interpolation between the k-points): 54 s on 4 vCPUs (Intel Xeon).", "r²SCAN+rVV10 single point with independent-particle optics (6 atoms, 80 k-points, 1 k-point for the optics, 14 empty bands): 43 s on 4 vCPUs (Intel Xeon).", "Together these used 10 vCPU-minutes."]}}